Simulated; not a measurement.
{"formula": "ThPt2Ge2", "space_group": "P4/nmm", "property": "shifts of the vibrations at Γ with pressure", "method": {"name": "harmonic modes at Γ, from force constants by perturbation theory in r²SCAN, in cells with 2% less and more volume, with the shape and atoms relaxed", "program": "The DFT code, with our own scripts for the modes and their slopes", "known_error": "In our only test on a metal, Sb, the slope was nearly twice the measured one, while in 14 insulators without moments, half of 62 measured slopes, all under 10 cm⁻¹ per GPa, were met within 0.4."}, "notes": ["A Grüneisen parameter is −d ln ν/d ln V, and a slope is that times the frequency over the bulk modulus, both at zero pressure and 0 K.", "Under 50 cm⁻¹ neither a Grüneisen parameter nor a slope counts as a value, since a small error in the forces can change them much.", "In our tests, two codes' Grüneisen parameters differed by up to 0.15 for lines above 170 cm⁻¹, and mostly by up to 0.4 for those from 90 to 150, and none under 90 was compared. For a line near 90 cm⁻¹ that pressure softens fast, they were −5.9 and −4.4.", "In our tests on 20 non-magnetic metals in r²SCAN, 1.5 times the k-points along each axis changed the highest line's Grüneisen parameter by 3% or less in 18, and by 10 and 14% in the other two.", "The k-points can move a metal's low modes far: in our tests a denser mesh raised one by half in one metal, and made a large imaginary one real in another.", "The vibrations are calculated without spin–orbit coupling, which can shift them with such heavy atoms."], "caution": "Some of these results are doubtful; see the notes after them.", "values": {"highest_mode_slope_cm-1_per_GPa": 3.2, "highest_mode_gruneisen_parameter": 2.08, "least_gruneisen_parameter_of_modes_from_50_cm-1": 1.4, "modes": [{"frequency_cm-1": 12, "symmetry": "Eg", "allowed_in": "Raman", "gruneisen_parameter": null, "slope_cm-1_per_GPa": null, "kinetic_energy_and_motion": "Pt 76%, Ge 20%"}, {"frequency_cm-1": 60, "symmetry": "Eu", "allowed_in": "infrared", "gruneisen_parameter": 2.2, "slope_cm-1_per_GPa": 0.8, "kinetic_energy_and_motion": "Pt 77%, Ge 22%"}, {"frequency_cm-1": 63, "symmetry": "B1g", "allowed_in": "Raman", "gruneisen_parameter": 4.6, "slope_cm-1_per_GPa": 1.8, "kinetic_energy_and_motion": "Pt 100%"}, {"frequency_cm-1": 76, "symmetry": "Eg", "allowed_in": "Raman", "gruneisen_parameter": 2.9, "slope_cm-1_per_GPa": 1.4, "kinetic_energy_and_motion": "Th 92%"}, {"frequency_cm-1": 81, "symmetry": "Eg", "allowed_in": "Raman", "gruneisen_parameter": 1.4, "slope_cm-1_per_GPa": 0.7, "kinetic_energy_and_motion": "Pt 81%, Ge 19%"}, {"frequency_cm-1": 88, "symmetry": "Eu", "allowed_in": "infrared", "gruneisen_parameter": 3.1, "slope_cm-1_per_GPa": 1.7, "kinetic_energy_and_motion": "Th 65%, Pt 32%"}, {"frequency_cm-1": 89, "symmetry": "A1g", "allowed_in": "Raman", "gruneisen_parameter": 3.3, "slope_cm-1_per_GPa": 1.9, "kinetic_energy_and_motion": "Th 100%"}, {"frequency_cm-1": 93, "symmetry": "A2u", "allowed_in": "infrared", "gruneisen_parameter": 3.3, "slope_cm-1_per_GPa": 1.9, "kinetic_energy_and_motion": "Th 64%, Pt 33%"}, {"frequency_cm-1": 109, "symmetry": "A2u", "allowed_in": "infrared", "gruneisen_parameter": 2.4, "slope_cm-1_per_GPa": 1.6, "kinetic_energy_and_motion": "Pt 86%"}, {"frequency_cm-1": 116, "symmetry": "A1g", "allowed_in": "Raman", "gruneisen_parameter": 2.1, "slope_cm-1_per_GPa": 1.5, "kinetic_energy_and_motion": "Pt 91%"}, {"frequency_cm-1": 174, "symmetry": "Eu", "allowed_in": "infrared", "gruneisen_parameter": 2.3, "slope_cm-1_per_GPa": 2.5, "kinetic_energy_and_motion": "Ge 82%; stretches Pt–Ge"}, {"frequency_cm-1": 175, "symmetry": "B1g", "allowed_in": "Raman", "gruneisen_parameter": 1.93, "slope_cm-1_per_GPa": 2.1, "kinetic_energy_and_motion": "Ge 100%"}, {"frequency_cm-1": 194, "symmetry": "Eg", "allowed_in": "Raman", "gruneisen_parameter": 2.16, "slope_cm-1_per_GPa": 2.6, "kinetic_energy_and_motion": "Ge 80%, Pt 18%; stretches Pt–Ge"}, {"frequency_cm-1": 209, "symmetry": "Eu", "allowed_in": "infrared", "gruneisen_parameter": 2.24, "slope_cm-1_per_GPa": 2.9, "kinetic_energy_and_motion": "Ge 75%, Pt 25%; stretches Pt–Ge"}, {"frequency_cm-1": 210, "symmetry": "A2u", "allowed_in": "infrared", "gruneisen_parameter": 1.93, "slope_cm-1_per_GPa": 2.5, "kinetic_energy_and_motion": "Ge 81%, Pt 17%; stretches Pt–Ge"}, {"frequency_cm-1": 238, "symmetry": "A2u", "allowed_in": "infrared", "gruneisen_parameter": 2.2, "slope_cm-1_per_GPa": 3.3, "kinetic_energy_and_motion": "Ge 87%; stretches Pt–Ge"}, {"frequency_cm-1": 239, "symmetry": "Eg", "allowed_in": "Raman", "gruneisen_parameter": 2.17, "slope_cm-1_per_GPa": 3.2, "kinetic_energy_and_motion": "Ge 81%, Pt 19%; stretches Pt–Ge"}, {"frequency_cm-1": 248, "symmetry": "A1g", "allowed_in": "Raman", "gruneisen_parameter": 2.08, "slope_cm-1_per_GPa": 3.2, "kinetic_energy_and_motion": "Ge 90%; stretches Pt–Ge"}], "bulk_modulus_GPa": 160, "percent_change_of_axes_for_1_percent_of_volume": {"a": 0.36, "c": 0.28}}, "structure": {"origin_choice": 2, "cell": {"a": 4.38, "c": 9.932}, "sites": [["Th", "2c", 0.25, 0.25, 0.2457], ["Pt", "2a", 0.75, 0.25, 0], ["Pt", "2c", 0.25, 0.25, 0.6213], ["Ge", "2b", 0.75, 0.25, 0.5], ["Ge", "2c", 0.25, 0.25, 0.8684]], "relaxed_in": "r²SCAN", "starting_structure": "a calculated one from the Materials Project"}, "ground_state": {"method": "r²SCAN", "program": "dft", "energy_above_hull_meV_per_atom": 0, "magnetic_order": "none"}, "notes_on_the_results": {"notes": ["In frozen waves, with the same functional and other k-points, the mode nearest to the one at 12 cm⁻¹ lies at 7i, so that frequency is doubtful.", "The line at 12 cm⁻¹ would turn imaginary within the range of volume, so its slope holds only close to the relaxed crystal.", "If it's really a metal, free electrons largely hide the infrared lines.", "The lowest frequency is too near zero to tell whether the crystal would distort, since for such a vibration a real one under 20 cm⁻¹ can't be told from an imaginary one.", "Its harmonic spectrum, by frozen waves, has a mode of 50i cm⁻¹ at X, so the crystal may distort at 0 K, and all of this is for the undistorted structure."]}, "run_times": {"this_property": ["r²SCAN relaxation in a fixed cell, 5 runs (10 atoms, 486 k-points): from 8 s (1 step) to 22 s (4 steps) on 16 vCPUs, summing to 75 s.", "r²SCAN DFPT Γ-point phonons with their ground state, 3 runs (10 atoms, 486 k-points): 6.2 to 13 min each on 16 vCPUs, summing to 31 min.", "Together these used 8.6 vCPU-hours."]}}